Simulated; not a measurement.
{"formula": "Ti4Ni15Ga", "space_group": "P4/mmm", "property": "orbital make-up of the electronic states", "method": {"name": "r²SCAN, with Löwdin's projections of the states", "program": "our DFT code", "known_error": "In our tests on 61 crystals, our DFT code and VASP agreed within 0.05 eV on a centre and 1 point on a share nine times in ten, but another choice of orbitals often changes a share by 10 to 60% of itself, and typically moves a centre by 0.1 eV, or by 0.3 for an early metal's d and 0.7 for a metal's p."}, "notes": ["Our DFT code projects the states on free atoms' orbitals, made orthogonal by Löwdin's method, and our own script averages over energy, so counts and shares are approximate.", "A shell's centre is the mean energy of the middle 80% of its filled states, over all its element's atoms, and its marks are the means around their 10% and 90% points. Its count includes its share of the bonds, so a formally empty shell has one too.", "Energies are from the Fermi level, and states are counted down to −12 eV, or −17 for Ti 3d, Ga 4s and Ga 4p. A shell may have gaps between its marks, so its centre is a mean and needn't be a level. Weight in a distant band can pull a mark far out, and the centre too.", "Densities of states are of both spins, and are converged to about 5%, except beside narrow peaks and in dips. Those at the Fermi level are averaged over about 0.1 eV, so beside a steep edge they take in its tail.", "The rest of the states lies in shells that aren't named, such as most elements' outer s, or in no orbital, as between the atoms. Most metals' empty p shells aren't projected on, so their neighbours' counts and shares take in part of that weight."], "caution": "The crystal's structure or ground state is in some doubt; see the notes after the results.", "structure": {"cell": {"a": 3.567, "c": 17.771}, "sites": [["Ti", "2g", 0, 0, 0.1965], ["Ti", "2g", 0, 0, 0.3989], ["Ni", "1c", 0.5, 0.5, 0], ["Ni", "2e", 0, 0.5, 0.5], ["Ni", "2h", 0.5, 0.5, 0.199], ["Ni", "2h", 0.5, 0.5, 0.4], ["Ni", "4i", 0, 0.5, 0.0989], ["Ni", "4i", 0, 0.5, 0.2995], ["Ga", "1a", 0, 0, 0]], "relaxed_in": "r²SCAN", "starting_structure": "a calculated one from the Alexandria database"}, "values": {"filled_shells": {"Ti 3d": {"electrons_per_atom": 3.0, "centre_eV": -2.85, "lower_mark_eV": -4.7, "upper_mark_eV": -1.0}, "Ni 3d": {"electrons_per_atom": 8.9, "centre_eV": -2.13, "lower_mark_eV": -3.8, "upper_mark_eV": -0.7}, "Ga 4s": {"electrons_per_atom": 1.3, "centre_eV": -7.43, "lower_mark_eV": -9.8, "upper_mark_eV": -2.2}, "Ga 4p": {"electrons_per_atom": 2.6, "centre_eV": -4.31, "lower_mark_eV": -7.1, "upper_mark_eV": -1.7}}, "states_at_the_fermi_level_per_eV_per_atom": 0.27, "mean_states_per_eV_per_atom_in_ranges_from_the_fermi_level": {"−1.5 to 0 eV": 1.61, "−0.3 to 0 eV": 0.66, "0 to 0.3 eV": 0.12, "0 to 1.5 eV": 0.9}, "shares_at_the_fermi_level_percent": {"Ni 3d": 83, "Ti 3d": 7, "Ga 4p": 1, "the rest": 9}, "states_at_the_fermi_level_per_eV_per_atom_of_its_element": {"Ti 3d": 0.092, "Ni 3d": 0.3, "Ga 4s": 0.015, "Ga 4p": 0.078}}, "ground_state": {"method": "r²SCAN", "program": "our DFT code", "energy_above_hull_meV_per_atom": 2, "magnetic_order": "ferromagnetic", "kind_of_order_is_decided_in_this_method": false}, "notes_on_the_results": {"notes": ["Within 1.5 eV of the Fermi level the density of states, per eV and atom and averaged over about 0.1 eV, is highest (2.64) at −1.40 eV. Within 1.5 eV of the Fermi level it is lowest (0.085) at +0.30 eV.", "The remaining notes are on the crystal's structure and ground state.", "The magnetic order is undecided, since the lowest states are too close to rank with confidence. DFT often gives a metal weak moments that the real one lacks, so this one's may not be real."]}, "run_times": {"this_property": ["Our DFT code, r²SCAN single point with density of states, 2 runs (20 atoms, 1,296-point k-mesh for the density of states, spin-polarised): 4.7 min (300 k-points) and 5.0 min (675 k-points) on 16 vCPUs (Intel Xeon)."]}}